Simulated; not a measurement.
{"formula": "Pr2Te4O11", "space_group": "C2/c", "property": "relaxed structure and ground state", "method": {"name": "PBEsol", "program": "our DFT code", "in_general": "The crystal is relaxed with density functional theory in our DFT code, a plane-wave PAW code, using PBEsol, a GGA functional, with spin. DFT starts from a learned potential's guess (PET-MAD or PET-OMat) where that lies near the starting structure, and from the starting structure too where the guess goes far. A few collinear magnetic orders are tried wherever a moment survives, and the relaxation keeps the starting symmetry unless such an order lowers it. All this is at 0 K, for perfectly ordered crystals, without zero-point energy, spin–orbit coupling, a Hubbard U or long-range dispersion forces.", "caveats": ["Holding 4f in the core can leave false steps in formation energy against La and Lu, which keep it in the valence. We haven't measured them in PBEsol. A frozen 4f shell overstates the lanthanides' contraction. In our r²SCAN tests against measured cells, insulators' volumes were typically 2% too large with Pr or Nd and 1 to 2% too small with Dy to Tm, against 0.5% too large with Y, La or Lu.", "Pr's filled 4f level can really lie above the anions' bands, and narrow the gap greatly. Pr₂O₃'s measured optical gap is 3.9 eV (quoted by Boust et al., arXiv:2110.00400), while in our test HSE06 gave 5.3 with that shell frozen.", "Our PAW files hold the 4f electrons of Pr in the core, as those of a trivalent ion, so its 4f moments and levels are left out unless a method treats that shell by name."]}, "notes": ["Pr is calculated as trivalent, with its 4f electrons held in the core, so their moment and levels are left out. Its PAW file is pslibrary's, regenerated by Quantum ESPRESSO 7.5's atomic code with an added f projector that was set by agreement with VASP."], "structure": {"cell": {"a": 12.624, "b": 5.242, "c": 16.319, "beta": 105.79}, "sites": [["Pr", "8f", 0.118, 0.2442, 0.0377], ["Te", "8f", 0.1218, 0.2273, 0.7034], ["Te", "8f", 0.1286, 0.2179, 0.3704], ["O", "4e", 0, 0.6368, 0.25], ["O", "8f", 0.0251, 0.0915, 0.6017], ["O", "8f", 0.071, 0.3797, 0.452], ["O", "8f", 0.1515, 0.4452, 0.1737], ["O", "8f", 0.2077, 0.0386, 0.9428], ["O", "8f", 0.2507, 0.4323, 0.3692]], "relaxed_in": "PBEsol", "starting_structure": "a measured one from the Crystallography Open Database", "before_relaxation": {"space_group": "C2/c", "cell": {"a": 12.688, "b": 5.236, "c": 16.292, "beta": 106.05}, "sites": [["Pr", "8f", 0.1189, 0.2442, 0.0376], ["Te", "8f", 0.1198, 0.2296, 0.703], ["Te", "8f", 0.1295, 0.2224, 0.3714], ["O", "4e", 0, 0.6458, 0.25], ["O", "8f", 0.0266, 0.0948, 0.6014], ["O", "8f", 0.0724, 0.3795, 0.4528], ["O", "8f", 0.1476, 0.4453, 0.1727], ["O", "8f", 0.2068, 0.0394, 0.9422], ["O", "8f", 0.2495, 0.4336, 0.3703]]}}, "values": {"volume_Å3_per_atom": 15.28, "density_g_per_cm3": 6.19, "formation_energy_eV_per_atom": -1.841, "band_gap_eV": 3.23, "least_direct_gap_eV": 3.39, "magnetic_order_without_4f_moments": "none"}, "measured": ["Measured at an unlisted temperature: a = 12.688 Å, b = 5.236 Å, c = 16.292 Å and β = 106.05° (Ijjaali et al., Journal of Alloys and Compounds 354, 115, 2003; COD 1531569). The relaxed volume is 0.1% smaller. In the measured cell, the relaxed fractional coordinates put every atom within 0.05 Å of its measured place."], "notes_on_the_results": {"notes": ["Relaxed Pr₂Te₄O₁₁: space group C2/c, 34 atoms in the primitive cell, 15.28 Å³ per atom, 6.19 g/cm³", "Neighbours: Pr has 8 O at 2.39 to 2.62 Å. Te1 has 4 O (3 at 1.85 to 2.02 and 1 at 2.39 Å). Te2 has 3 O (1 at 1.88, 1 at 1.89 and 1 at 1.91 Å) [TeO₃ trigonal pyramid]. O1 has 2 Te at 2.02 Å (139° apart). O2, O3 and O5 have 1 Te at 1.88 to 1.91 Å and 2 Pr at 2.40 to 2.62 Å. O4 has 1 Te at 1.85 Å and 1 Pr at 2.39 Å. O6 has 2 Te at 1.91 and 2.39 Å and 1 Pr at 2.52 Å. The shortest Pr–Pr distance is 3.85 Å.", "Formation energy: −1.841 eV per atom, from double hcp Pr (space group P6_3/mmc), trigonal Te (space group P3_121) and O₂ molecules.", "Holding 4f in the core can leave false steps in formation energy against La and Lu, which keep it in the valence. We haven't measured them in PBEsol. A frozen 4f shell overstates the lanthanides' contraction. In our r²SCAN tests against measured cells, insulators' volumes were typically 2% too large with Pr or Nd and 1 to 2% too small with Dy to Tm, against 0.5% too large with Y, La or Lu. Pr's filled 4f level can really lie above the anions' bands, and narrow the gap greatly. Pr₂O₃'s measured optical gap is 3.9 eV (quoted by Boust et al., arXiv:2110.00400), while in our test HSE06 gave 5.3 with that shell frozen.", "Magnetism: no moments survive from a start with parallel spins. Pr's 4f moment is left out, since its 4f electrons are held in the core.", "Band gap (PBEsol): 3.23 eV, indirect, from Γ to a point near k = (0, 0.56, 0). The least direct gap is 3.39 eV, at a point near k = (1, 0.34, 0). Here k is in the reciprocal axes of the conventional cell."]}, "run_times": {"this_calculation": ["The learned potential PET-OMat, first guess at the structure, which DFT may not use (34 atoms): 18 s on 4 vCPUs (AMD EPYC).", "Our DFT code, PBEsol single point, 2 runs (34 atoms): 19 s (25 k-points, spin-polarised) and 22 s (98 k-points) on 16 vCPUs.", "Our DFT code, PBEsol relaxation (34 atoms, 25 k-points, 8 steps): 32 s on 16 vCPUs (AMD EPYC).", "Our DFT code, PBEsol single point with band energies, 3 runs (34 atoms, 25 k-points): from 16 s to 33 s (both of those: bands at 30 k-points) on 16 vCPUs, summing to 79 s.", "Together these used 42 vCPU-minutes."]}}